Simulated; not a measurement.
{"formula": "AgCuVO4", "space_group": "I-4", "property": "altermagnetism and spin splitting", "method": {"name": "r²SCAN+U (U = 3 eV on Cu and 1 eV on V)", "program": "dft", "known_error": "Its classing of a given order agreed with a second analysis for all 137 antiferromagnets in our tests, so it is as sure as the calculated order and structure."}, "notes": ["In the calculated order, spins are opposed in all of the Cu–Cu pairs at 5.04 Å and in none at 5.58 Å. The real crystal's pattern can be another.", "The remaining notes are on the crystal's structure and ground state.", "In our tests on ten oxides and oxychlorides of divalent Cu, the gap in r²SCAN with a U missed measured ones by 0.4 eV on average, and was from 1.0 too narrow to 0.4 too wide.", "r²SCAN+U can choose the wrong magnetic order, or give one to a crystal that really has none.", "Where Cu is beyond divalent, the gap and the moments can be false: r²SCAN with a U gave both to LaCuO₃, whose films are paramagnetic metals (Wang et al., arXiv:2504.07369, 2025)."], "caution": "The crystal's structure or ground state is in some doubt; see the notes after the results.", "structure": {"cell": {"a": 5.582, "c": 6.273}, "sites": [["Ag", "2a", 0, 0, 0], ["Cu", "2b", 0, 0, 0.5], ["V", "2c", 0, 0.5, 0.25], ["O", "8g", 0.1479, 0.2945, 0.4069]], "relaxed_in": "r²SCAN+U (U = 3 eV on Cu and 1 eV on V)", "starting_structure": "a calculated one from the Alexandria database"}, "values": {"is_altermagnet": false, "largest_spin_moment_within_a_sphere_μB": 0.67}, "measured": ["Measured on AgCuVO4 (Pnma): ordered moment 0.13 μB (for Cu, 0.13 K, neutron powder diffraction)."], "ground_state": {"method": "r²SCAN+U", "program": "dft", "energy_above_hull_meV_per_atom": 62, "magnetic_order": "antiferromagnetic"}, "notes_on_the_results": {"notes": ["It isn't an altermagnet, since a translation takes one spin's atoms to the other's, which makes the two spins' bands the same at every k-point. None of the orders that were searched is one.", "The remaining notes are on the crystal's structure and ground state.", "Another structure of this formula, one from the Materials Project in space group Pnma, lies 53 meV per atom below the crystal."]}}